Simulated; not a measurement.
{"formula": "Pd13Ag3", "space_group": "Amm2", "property": "electric field gradients and quadrupole couplings", "method": {"name": "r²SCAN", "program": "our DFT code", "known_error": "In our tests on 74 crystals, none a known magnet or with a U, 83 quadrupole couplings lay typically 10% from the measured ones, but small ones can be far off, and in four salts with nearly degenerate d orbitals Fe's Mössbauer splittings were mostly 1.6 to 3 times too large."}, "notes": ["The gradients are for atoms at rest. Vzz is the tensor's principal value of largest size. A coupling is the size of eQVzz/h, for the isotope's tabulated quadrupole moment Q (Stone, IAEA, INDC(NDS)-0833, 2021). A site's number counts its element's sites in the structure's order.", "The gradients are those of the magnetic state, whose order, uneven filling of the orbitals or slight distortion can give a site a gradient or an asymmetry that the structure's symmetry forbids. Where it makes a site's atoms differ, the largest is given. An NQR line leaves out the hyperfine field of that order, which would split it."], "caution": "Some of these results are doubtful; see the notes after them.", "values": {"sites": {"Pd1": {"Vzz_1e21_V_per_m2": 2.63, "asymmetry": 0.27, "Vzz_axis": "along b", "isotope": "105Pd", "quadrupole_coupling_size_MHz": 42.0, "highest_NQR_line_MHz": 12.4}, "Pd2": {"Vzz_1e21_V_per_m2": 1.83, "asymmetry": 0.36, "Vzz_axis": "along b", "isotope": "105Pd", "quadrupole_coupling_size_MHz": 29.2, "highest_NQR_line_MHz": 8.55}, "Pd3": {"Vzz_1e21_V_per_m2": -0.73, "asymmetry": 0.67, "Vzz_axis": "along c", "isotope": "105Pd", "quadrupole_coupling_size_MHz": 11.7, "highest_NQR_line_MHz": 3.26}, "Pd4": {"Vzz_1e21_V_per_m2": 0.94, "asymmetry": 0.99, "isotope": "105Pd", "quadrupole_coupling_size_MHz": 15.1, "highest_NQR_line_MHz": 4.0}, "Pd5": {"Vzz_1e21_V_per_m2": 1.47, "asymmetry": 0.38, "Vzz_axis": "along c", "isotope": "105Pd", "quadrupole_coupling_size_MHz": 23.5, "highest_NQR_line_MHz": 6.87}, "Pd6": {"Vzz_1e21_V_per_m2": -2.37, "asymmetry": 0.06, "Vzz_axis": "at 70° to its shortest bond (to Pd)", "isotope": "105Pd", "quadrupole_coupling_size_MHz": 37.9, "highest_NQR_line_MHz": 11.4}, "Pd7": {"Vzz_1e21_V_per_m2": -2.35, "asymmetry": 0.51, "Vzz_axis": "at 45° to its shortest bond (to Pd)", "isotope": "105Pd", "quadrupole_coupling_size_MHz": 37.5, "highest_NQR_line_MHz": 10.8}, "Ag1": {"Vzz_1e21_V_per_m2": 0.89, "asymmetry": 0.09}, "Ag2": {"Vzz_1e21_V_per_m2": 0.82, "asymmetry": 0.14}}}, "structure": {"cell": {"a": 7.871, "b": 7.919, "c": 7.876}, "sites": [["Pd", "2a", 0, 0, -0.0006], ["Pd", "2a", 0, 0, 0.4962], ["Pd", "2b", 0.5, 0, 0], ["Pd", "4c", 0.2495, 0, 0.2486], ["Pd", "4d", 0, 0.2462, 0.2486], ["Pd", "4e", 0.5, 0.246, 0.2484], ["Pd", "8f", 0.2484, 0.2476, 0.9983], ["Ag", "2b", 0.5, 0, 0.499], ["Ag", "4c", 0.249, 0, 0.7479]], "relaxed_in": "r²SCAN", "starting_structure": "a calculated one from the Alexandria database"}, "ground_state": {"method": "r²SCAN", "program": "our DFT code", "energy_above_hull_meV_per_atom": 15, "magnetic_order": "ferromagnetic"}, "notes_on_the_results": {"notes": ["At Pd3, a coarser mesh of k-points changes the gradient by 7%.", "By Löwdin's projections, Pd1's d orbitals hold 9.34 electrons, and dxy + dx²−y² − (dxz + dyz)/2 − dz² is +0.07, with z along the axis of Vzz; Pd6's d orbitals hold 9.36 electrons, and dxy + dx²−y² − (dxz + dyz)/2 − dz² is −0.08, with z along the axis of Vzz; Pd7's d orbitals hold 9.34 electrons, and dxy + dx²−y² − (dxz + dyz)/2 − dz² is −0.08, with z along the axis of Vzz. These counts move charge from anions to cations, so they compare only between sites with like neighbours, and to about 0.03 electron. A positive imbalance makes Vzz more positive, but uneven p orbitals, which aren't counted, often outweigh it.", "The gradient at Pd1, Pd2, Pd3, Pd4, Pd5, Pd6 and Pd7 is what is left of large parts that cancel. In our repeats of gradients over 0.3 × 10²¹ V/m² that passed our other checks, our DFT code's and VASP's sizes differed by over a quarter at 3 of 36 sites of Pd and 12 of 55 of Pt.", "At Ag1 and Ag2, a coarser mesh of k-points may change the gradient by up to a quarter, or by 0.04 × 10²¹ V/m² where it is small.", "Where the asymmetry is near 1, Vzz's sign and axis say little.", "The remaining notes are on the crystal's structure and ground state.", "DFT often gives a metal weak moments that the real one lacks, so this one's may not be real."]}, "run_times": {"this_property": ["Our DFT code, r²SCAN single point with electric field gradients, 2 runs (16 atoms, spin-polarised): 60 s (392 k-points) and 2.1 min (768 k-points) on 16 vCPUs (AMD EPYC).", "Our DFT code, r²SCAN single point (16 atoms, 392 k-points, spin-polarised): 3.2 min on 16 vCPUs (Intel Xeon).", "Together these used 1.7 vCPU-hours."]}}